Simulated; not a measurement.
{"formula": "K2PuI4Br2", "space_group": "C2/m", "property": "magnetic ground state among collinear orders", "method": {"name": "r²SCAN+rVV10", "program": "dft", "known_error": "On compounds of Ce, Yb and the actinides in our tests, it told rightly whether a magnet has a net moment or is an antiferromagnet in 29 of 41, and gave moments to 30 of 43 that have no magnetic order."}, "notes": ["The moments are spins alone, and a site's is that within a sphere whose radius is about 0.4 of its atom's shortest bond.", "The values with spin–orbit coupling rest on a further run, with no atom moved and the spins started along c. All the others leave it out. A small change in an actinide's spin doesn't show that the coupling matters little.", "A partly filled 5f shell has several states in r²SCAN, and a calculation can end in one that is up to 0.1 eV per atom above the lowest, with another gap and another ranking of the magnetic orders.", "The moments on plutonium are the spins alone, without the orbital moment, which opposes the spin and is usually as large or larger. The real moments on plutonium, and their order, may be quite different, or they may vanish.", "r²SCAN puts the filled 5f levels of plutonium too high and the empty ones too low, so the real gap may be much wider than r²SCAN's, as it was by 1.5 to 2 eV in our tests of three dioxides."], "caution": "Some of these results are doubtful; see the notes after them.", "values": {"magnetic_order": "antiferromagnetic", "kind_of_order_is_decided_in_this_method": true, "net_moment_μB_per_formula_unit": 0.0, "site_moments_μB": {"Pu": [4.14, -4.14], "I": [0.05, -0.05], "Br": [0.04, -0.04]}, "with_spin_orbit": {"sizes_of_spin_moments_μB": {"Pu": 3.93}}, "without_it_on_the_same_k_points": {"sizes_of_spin_moments_μB": {"Pu": 4.14}}, "list_of_orders": [{"order": "the ground state's order (spins opposed in half of the Pu–Pu pairs at 7.83 Å and half at 7.91 Å)", "energy_meV_per_magnetic_atom": -3.6}, {"order": "spins opposed in all of the Pu–Pu pairs at 7.83 Å and none at 7.91 Å", "energy_meV_per_magnetic_atom": -0.2}, {"order": "parallel spins", "energy_meV_per_magnetic_atom": 0}, {"order": "spins opposed in all of the Pu–Pu pairs at 7.83 Å and all at 7.91 Å", "energy_meV_per_magnetic_atom": 0.1}]}, "structure": {"cell": {"a": 13.598, "b": 8.098, "c": 8.253, "beta": 128.22}, "sites": [["K", "4i", 0.2506, 0, 0.7677], ["Pu", "2a", 0, 0, 0], ["I", "8j", 0.0462, 0.2551, 0.3015], ["Br", "4i", 0.2472, 0, 0.1612]], "relaxed_in": "r²SCAN+rVV10", "starting_structure": "a calculated one from the Alexandria database"}, "ground_state": {"method": "r²SCAN+rVV10", "program": "dft", "energy_above_hull_meV_per_atom": 47}, "notes_on_the_results": {"notes": ["By their coarse meshes of k-points, the list's energies can be several meV off.", "Spins are opposed in half of the Pu–Pu pairs at 7.83 Å and in half at 7.91 Å. The spins form alternating (1 1 −1) layers, 5.8 Å apart. With its spins parallel, the net moment is 4.00 μB per formula unit, which counts the spin outside the spheres too.", "This is the lowest state found from nine collinear starts. The list's distances and energies, per Pu, are from rougher runs with fewer k-points, on the structure relaxed from parallel spins. With the full k-points, and relaxed only where that promised a gain, this state lies 3.1 meV per Pu below parallel spins. Relaxing this order promised next to no gain, so its structure is the one to which the parallel start relaxed. The list leaves out further states, from +1.8 up."]}}